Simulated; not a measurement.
{"series": "Guests put into the same voids of amorphous Ti₄₂Si₈N₅₀, in which only the guest changes", "guest": "Ru", "host": "amorphous Ti₄₂Si₈N₅₀", "what": "One extra Ru atom, put in turn into each cell's roomiest void and the roomiest that lies 4.5 Å or more from that, and the lowest way that was found out of the place in which it comes to rest. That can be the site of a host atom, which it has pushed away. These are single hops, often uphill or with neighbours moving too, and not a path across the film.", "method": "Plane-wave PAW DFT in our DFT code, in neutral cells at the host's own lattice, with a Gaussian smearing of 0.1 eV and no vibrational terms. r²SCAN relaxed the atoms to about 0.025 eV/Å, and ran climbing-image elastic bands to 0.06, at the one k-point (¼, ¼, ¼) and without the program's default test that a top has only one unstable direction. Its energies are single points with a search for lower electronic states, on a shifted 2×2×2 mesh, with a smooth cutoff centred on 510 eV, and are extrapolated to no smearing. PBEsol and RPBE have the same structures, scaled to the host's volume in that functional, with no relaxation or search of their own, so a very low barrier can come out negative. They start from r²SCAN's state, or for a foreign guest from V to Ni afresh, with a moment on it.", "search": "The learned potential PET-MAD-S 1.6 let the guest fall, up to six times, to any lower state that it found within 2 Å or behind a barrier under 0.3 eV. It then pulled it in up to 16 directions until it rested in a well 2 Å or more away, and relaxed up to six of those paths. r²SCAN ran up to four of the lowest. From r²SCAN's start, another learned potential then made bands to up to 32 points around the guest, and r²SCAN ran up to three of the lowest. Where r²SCAN met a lower start, both searches proposed again from there, for up to six rounds in all. r²SCAN's lowest band from the last start that moves the guest 1.8 Å or more is given, with any that ends in a well preferred.", "definitions": "The solution energy is the cell's with the guest, less the host's and that of an atom of the guest's element. Where the host relaxed to a lower state once the guest was taken out, that state is the reference (host_settled_by_eV). The barrier is the path's top over its start, and the top over the element is the sum of those two. Any settling of the glass along the path counts in its top and end. Where the guest's resting place includes the chief moves of a still lower state, which the same cell reached once a guest was taken out in another run, that one is the reference (host_settled_in_another_run_by_eV). An element's reference is its crystal, relaxed in each functional: hexagonal close-packed Ru. A rate is (kT/h) exp(−barrier/kT), with that prefactor assumed, for a guest that is already at the start. It ignores the hop back, and so is no rate of diffusion. Neighbours lie within 0.45 Å of the sum of the two covalent radii. Charges and volumes are Bader's, and are null where the program warned of unstable basins at or beside the guest, and for Be, whose charges proved erratic. Moments are Hirshfeld's, and in a host that is otherwise no magnet a small one on the cell alone may be an artefact. atoms_near lists those within 3.6 Å of the guest, by their x, y and z from it in Å. band is at the one k-point, and gives each image's distance of the guest from its start in Å, and its energy in eV. Of the other bands, an unfinished one was usually stopped as too high, so its top is no saddle, and one to no well ends under 0.05 eV below its top. band's_warnings are the program's own codes. estimated_change_at_a_relaxed_volume_eV comes from the pressures and the bulk modulus, and isn't included in any value.", "lab_check": "This missed its check. It rests on three loose measurements of Cu's activation energy, with a mark of 25% on average. The last probably includes the energy of solution, and our mean top over the element is 58% under it. We found no value that we could use for amorphous Ta–N, Ta–Si–N, Ti–Si–N, W–N or a carbide. In 32 scored cases in metallic glasses the same barrier was on average 53% off, and too low in all. So these single hops' barriers and rates shouldn't be taken for those of long-range diffusion. No solution energy was checked.", "known_errors": "Sites differ, so in nitrides and carbides a case's mean solution energy has a standard error of about 0.24 eV (34% of its typical size), and its mean barrier one of 0.23 eV (18%). In other hosts those are 0.16 eV (26%) and 0.18 eV (16%). A missed path leaves a barrier too high, and a missed site leaves a solution energy too high and usually its barrier too low. A settling of the glass that no run exposed counts as binding, and leaves a solution energy too low. The later rounds of the search lowered the first round's top by over 0.1 eV in 161 of 791 voids. In 5% of hops the motion across the top is chiefly the host's, so the barrier of the guest's own step may differ. In 15 cases, a search twice as hard from another seed moved 90 solution energies by a mean of 0.24 eV (31% of their mean size): 22 down and 14 up by over 0.1 eV, and at worst by 2.0. It moved 88 barriers by a mean of 0.29 eV (22% of their mean size): 22 down and 24 up by over 0.1 eV, and at worst by 2.5. It moved those 15 cases' mean barriers by a mean of 0.16 eV (12% of their mean size). Going from the one k-point to the mesh moved 1309 barriers of voids and vacancies by a mean of 0.05 eV (5% of their mean size), and a 3×3×3 mesh then moved 16 voids' barriers by a mean of 0.02 eV (1% of their mean size). VASP's r²SCAN, on the same structures, differed from 23 barriers by a mean of 0.005 eV (0.5% of their mean size). The test of a top's order left 13 voids' barriers unchanged, 12 of them in metallic glasses. Three more, in trial cells of nitrides, gave no comparison, as the repeat found a lower start. No larger cell was tried.", "the_host": {"cells": "3 periodic cells with no surface, chosen from four or five for a low energy and no strong Bragg peak, though so small a cell can be partly ordered or demixed. Learned potentials quenched them from the melt (NEP89, under 1 GPa, at about 100 and 400 K/ps; PET-MAD-S 1.6 at about 200 K/ps), with springs to keep hot anions from pairing. The learned PET-MAD-S 1.6 annealed each briefly and kept whichever of 560 or more local disturbances, swaps of unlike atoms among them, lowered it, and r²SCAN relaxed it to about zero stress. Such a glass can still settle further, and a deposited film can be more porous, less pure or crystalline.", "atoms_in_a_cell": {"N": 60, "Si": 10, "Ti": 50}, "in_r²SCAN_without_spin": {"density_g_cm3": 4.37, "one_cell's_rough_bulk_modulus_GPa": 180, "states_at_the_Fermi_level_per_eV_and_atom": 0.34, "mean_Bader_charges_e": {"N": -1.82, "Si": 1.97, "Ti": 1.79}}}, "over_the_voids": {"solution_energy_eV": {"count": 6, "mean": {"r²SCAN": 0.75, "PBEsol": 0.52, "RPBE": 0.94}, "r²SCAN's_range": [-0.74, 1.57], "r²SCAN's_standard_error": 0.34, "methods'_agreement_beyond_0.05_eV": {"on_each_member's_sign": {"agree": 6, "disagree": 0}, "on_each_pair's_order": {"agree": 14, "disagree": 0, "too_close_to_tell": 1}}}, "barrier_eV": {"count": 6, "mean": {"r²SCAN": 0.94, "PBEsol": 0.98, "RPBE": 0.9}, "r²SCAN's_range": [0.74, 1.17], "r²SCAN's_standard_error": 0.07, "methods'_agreement_beyond_0.05_eV": {"on_each_member's_sign": {"agree": 6, "disagree": 0}, "on_each_pair's_order": {"agree": 11, "disagree": 2, "too_close_to_tell": 2}}}, "top_over_the_element_eV": {"count": 6, "mean": {"r²SCAN": 1.69, "PBEsol": 1.5, "RPBE": 1.85}, "r²SCAN's_range": [0.03, 2.57], "r²SCAN's_standard_error": 0.38, "methods'_agreement_beyond_0.05_eV": {"on_each_member's_sign": {"agree": 5, "disagree": 1}, "on_each_pair's_order": {"agree": 13, "disagree": 2}}}}, "voids": [{"cell": 1, "solution_energy_eV": {"r²SCAN": 1.57, "PBEsol": 1.33, "RPBE": 1.67}, "barrier_eV": {"r²SCAN": 1.0, "PBEsol": 0.98, "RPBE": 0.97}, "top_over_the_element_eV": {"r²SCAN": 2.57, "PBEsol": 2.31, "RPBE": 2.64}, "end_over_start_eV": {"r²SCAN": 0.72, "PBEsol": 0.72, "RPBE": 0.75}, "log10_of_the_hop's_rate_per_s": {"100 °C": {"r²SCAN": -0.6, "PBEsol": -0.3, "RPBE": -0.2, "spread": 0.4}, "400 °C": {"r²SCAN": 5.7, "PBEsol": 5.8, "RPBE": 5.9, "spread": 0.2}}, "in_r²SCAN": {"start's_distance_from_the_void_Å": 1.8, "at_the_start": {"neighbours": {"N": {"count": 4, "shortest_Å": 2.02, "mean_Å": 2.15}, "Si": {"count": 1, "shortest_Å": 2.55, "mean_Å": 2.55}, "Ti": {"count": 6, "shortest_Å": 2.58, "mean_Å": 2.86}}, "charge_e": 0.28, "volume_Å³": 18.2, "moment_μB": 0.0, "cell's_moment_μB": 0.2, "atoms_near": "N -0.59 1.78 0.75; N -1.72 -0.69 -1.01; N 0.95 -1.82 -0.67; N 2.18 0.79 -0.05; Si 2.22 -0.62 -1.09; Ti -2.18 1.34 -0.36; Ti -0.21 -0.83 -2.45; Ti -0.46 -2.59 0.58; N -1.22 -1.52 2.15; Ti -2.71 -1.21 0.76; Ti 1.17 2.78 0.54; Ti -1.56 0.90 2.58; N 1.97 -0.49 -2.76; N -3.33 0.70 1.13"}, "host_atoms_displaced_over_1_Å_at_the_start": {}, "rise_in_the_cell's_pressure_on_insertion_GPa": 1.09, "estimated_change_at_a_relaxed_volume_eV": {"solution_energy": -0.03, "barrier": 0.02}, "at_the_top": {"neighbours": {"N": {"count": 3, "shortest_Å": 2.17, "mean_Å": 2.26}, "Si": {"count": 1, "shortest_Å": 2.7, "mean_Å": 2.7}, "Ti": {"count": 5, "shortest_Å": 2.35, "mean_Å": 2.69}}, "charge_e": 0.09, "volume_Å³": 16.7, "moment_μB": 0.4, "cell's_moment_μB": 0.4, "moment's_size_in_each_method_μB": {"r²SCAN": 0.4, "PBEsol": 0.0, "RPBE": 0.0}, "atoms_near": "N -2.16 -0.16 0.16; N 2.12 -0.64 -0.46; N 0.45 -0.23 2.29; Ti -0.84 -1.73 1.35; Ti -1.47 -1.29 -1.45; Si 0.47 1.51 2.19; N 1.85 1.63 1.10; Ti 2.27 -0.52 1.46; Ti 1.19 -2.04 -1.46; N 0.03 -0.74 -2.71; N -0.26 -2.97 -0.37; N 1.34 1.95 -2.03; N -0.84 2.47 1.73; Ti -2.42 1.91 0.62; Si 2.29 2.13 -0.53; Si 1.32 0.47 -2.94; N -1.58 2.80 -1.22"}, "moving_most_across_the_top": "N, 2.3 Å from the guest", "at_the_end": {"neighbours": {"N": {"count": 4, "shortest_Å": 2.12, "mean_Å": 2.21}, "Si": {"count": 2, "shortest_Å": 2.85, "mean_Å": 2.93}, "Ti": {"count": 5, "shortest_Å": 2.45, "mean_Å": 2.73}}, "charge_e": 0.37, "volume_Å³": 15.5, "moment_μB": 0.0}, "jump_Å": 2.34, "neighbours_left_behind": 7, "other_atoms_that_moved_over_1_Å": [], "band": [[0.0, 0.0], [0.3, 0.36], [0.7, 0.33], [1.1, 0.52], [1.5, 0.78], [2.1, 0.83], [2.4, 0.98], [2.3, 0.75]], "other_bands'_tops_eV": ["1.04", "1.45 (unfinished)", "1.70 (unfinished)"], "proposed_paths_that_gave_no_band": 1, "moved_with_spin": false, "rise_in_the_cell's_pressure_from_start_to_top_GPa": -0.55}}, {"cell": 1, "solution_energy_eV": {"r²SCAN": 1.27, "PBEsol": 1.06, "RPBE": 1.52}, "barrier_eV": {"r²SCAN": 0.99, "PBEsol": 1.12, "RPBE": 0.89}, "top_over_the_element_eV": {"r²SCAN": 2.26, "PBEsol": 2.18, "RPBE": 2.42}, "end_over_start_eV": {"r²SCAN": 0.78, "PBEsol": 0.84, "RPBE": 0.82}, "log10_of_the_hop's_rate_per_s": {"100 °C": {"r²SCAN": -0.5, "PBEsol": -2.2, "RPBE": 0.8, "spread": 3.0}, "400 °C": {"r²SCAN": 5.7, "PBEsol": 4.8, "RPBE": 6.5, "spread": 1.7}}, "in_r²SCAN": {"start's_distance_from_the_void_Å": 0.6, "at_the_start": {"neighbours": {"N": {"count": 5, "shortest_Å": 2.08, "mean_Å": 2.23}, "Ti": {"count": 9, "shortest_Å": 2.61, "mean_Å": 3.06}}, "charge_e": 0.44, "volume_Å³": 16.0, "moment_μB": 0.0, "cell's_moment_μB": 0.5, "atoms_near": "N -1.68 -0.08 -1.23; N 0.35 -2.15 -0.30; N -0.29 2.17 0.42; N 1.18 0.60 1.86; N 1.41 1.03 -1.58; Ti -1.12 1.07 2.11; Ti -1.20 -1.91 -1.53; Ti -0.20 0.61 -2.70; Ti -1.97 1.88 -0.63; Si 2.79 0.13 -1.20; Ti -3.08 -0.67 0.33; N -2.85 1.13 1.16; Ti 1.26 2.70 1.50; Ti 0.72 3.07 -1.16; Ti -0.69 -3.11 1.14; Ti 2.18 -2.58 0.54; N 2.78 -1.60 -1.21; N -2.33 -2.54 0.10; N 0.14 -1.49 -3.19; Si 2.94 0.76 1.83; N 1.10 -2.49 2.35"}, "host_atoms_displaced_over_1_Å_at_the_start": {}, "rise_in_the_cell's_pressure_on_insertion_GPa": 0.01, "estimated_change_at_a_relaxed_volume_eV": {"solution_energy": 0.0, "barrier": -0.02}, "at_the_top": {"neighbours": {"N": {"count": 4, "shortest_Å": 2.21, "mean_Å": 2.31}, "Si": {"count": 1, "shortest_Å": 2.25, "mean_Å": 2.25}, "Ti": {"count": 6, "shortest_Å": 2.35, "mean_Å": 2.84}}, "charge_e": -0.36, "volume_Å³": 18.1, "moment_μB": 0.0, "atoms_near": "N 1.65 -1.30 0.68; Si -1.06 -0.14 1.98; N -1.14 -1.68 1.02; N 1.47 1.74 0.25; Ti -0.74 2.22 0.28; N 0.66 -1.40 -1.89; Ti 1.69 0.31 1.78; Ti 0.17 -2.56 -0.40; N -2.06 -1.40 -1.68; Ti -2.69 0.46 -1.39; N 0.15 0.38 3.16; Ti 2.64 -1.47 -1.19; Ti -0.81 -0.79 -3.13; N -1.35 1.03 -2.95; N -2.53 2.27 -0.59; Ti -2.88 -2.03 -0.01"}, "moving_most_across_the_top": "Ti, 2.6 Å from the guest", "at_the_end": {"neighbours": {"N": {"count": 4, "shortest_Å": 2.16, "mean_Å": 2.29}, "Si": {"count": 1, "shortest_Å": 2.25, "mean_Å": 2.25}, "Ti": {"count": 7, "shortest_Å": 2.38, "mean_Å": 2.93}}, "charge_e": -0.35, "volume_Å³": 18.3, "moment_μB": 0.0, "cell's_moment_μB": 1.0}, "jump_Å": 2.06, "neighbours_left_behind": 7, "other_atoms_that_moved_over_1_Å": [], "band": [[0.0, 0.0], [0.1, -0.04], [1.1, 0.38], [1.6, 0.55], [1.7, 0.85], [2.0, 1.04], [2.1, 0.92]], "band's_warnings": ["neb_end_point"], "other_bands'_tops_eV": ["0.94 (to no well)", "1.58 (unfinished)", "1.60 (unfinished)", "2.33 (unfinished)"], "moved_with_spin": false, "rise_in_the_cell's_pressure_from_start_to_top_GPa": 0.92}}, {"cell": 2, "solution_energy_eV": {"r²SCAN": -0.74, "PBEsol": -1.09, "RPBE": -0.37}, "barrier_eV": {"r²SCAN": 0.77, "PBEsol": 0.63, "RPBE": 0.71}, "top_over_the_element_eV": {"r²SCAN": 0.03, "PBEsol": -0.46, "RPBE": 0.34}, "end_over_start_eV": {"r²SCAN": 0.13, "PBEsol": 0.26, "RPBE": 0.04}, "log10_of_the_hop's_rate_per_s": {"100 °C": {"r²SCAN": 2.5, "PBEsol": 4.4, "RPBE": 3.2, "spread": 1.9}, "400 °C": {"r²SCAN": 7.4, "PBEsol": 8.4, "RPBE": 7.8, "spread": 1.0}}, "in_r²SCAN": {"start's_distance_from_the_void_Å": 1.9, "at_the_start": {"neighbours": {"N": {"count": 2, "shortest_Å": 1.95, "mean_Å": 2.0}, "Si": {"count": 1, "shortest_Å": 2.31, "mean_Å": 2.31}, "Ti": {"count": 7, "shortest_Å": 2.49, "mean_Å": 2.94}}, "charge_e": -0.49, "volume_Å³": 21.1, "moment_μB": 0.0, "atoms_near": "N 0.32 -1.25 1.45; N -1.96 -0.20 -0.56; Si 0.61 2.09 -0.79; Ti 1.22 -0.16 -2.17; Ti -1.78 -1.64 1.13; Ti -1.36 -1.64 -1.84; Ti 0.79 -2.75 -0.02; N 0.56 -2.04 -2.04; Ti 2.29 -0.72 1.82; N -0.87 2.75 -1.46; Ti -2.32 1.36 -1.94; N -1.32 -3.11 -0.22; N 1.61 1.90 -2.33; Ti 1.91 2.20 1.77; N 1.15 3.23 0.35; Si 3.36 -0.90 -0.44"}, "host_atoms_displaced_over_1_Å_at_the_start": {"N": 2, "Ti": 1}, "rise_in_the_cell's_pressure_on_insertion_GPa": -0.12, "estimated_change_at_a_relaxed_volume_eV": {"solution_energy": 0.0, "barrier": -0.01}, "at_the_top": {"neighbours": {"N": {"count": 2, "shortest_Å": 1.95, "mean_Å": 2.0}, "Si": {"count": 2, "shortest_Å": 2.34, "mean_Å": 2.55}, "Ti": {"count": 7, "shortest_Å": 2.58, "mean_Å": 3.14}}, "charge_e": -0.3, "volume_Å³": 20.9, "moment_μB": 0.0, "atoms_near": "N 0.72 -1.55 0.94; N -1.66 -0.48 -1.11; Si 0.95 1.76 -1.21; Ti -1.48 -2.02 0.62; Si -2.00 0.48 1.86; Ti 2.65 -1.00 1.28; N -0.50 2.41 -1.95; Ti -0.99 -1.90 -2.32; Ti 2.25 1.90 1.27; Ti 1.66 -0.47 -2.79; Ti 1.16 -3.04 -0.51; Ti -1.98 1.06 -2.47; N 1.58 2.97 -0.17; N 0.95 -2.27 -2.49; N 2.27 0.42 2.71"}, "moving_most_across_the_top": "the guest", "at_the_end": {"neighbours": {"N": {"count": 2, "shortest_Å": 2.05, "mean_Å": 2.09}, "Si": {"count": 2, "shortest_Å": 2.36, "mean_Å": 2.45}, "Ti": {"count": 7, "shortest_Å": 2.66, "mean_Å": 3.0}}, "charge_e": -0.47, "volume_Å³": 19.8, "moment_μB": 0.0}, "jump_Å": 1.97, "neighbours_left_behind": 5, "other_atoms_that_moved_over_1_Å": [], "band": [[0.0, 0.0], [0.2, 0.21], [0.7, 0.74], [1.2, 0.58], [1.3, 0.28], [1.4, 0.31], [1.4, 0.65], [1.6, 0.57], [1.8, 0.61], [1.9, 0.3], [2.0, 0.2]], "other_bands'_tops_eV": ["0.76", "1.52 (unfinished)", "1.91 (unfinished)", "2.00 (unfinished)"], "moved_with_spin": false, "rise_in_the_cell's_pressure_from_start_to_top_GPa": -0.44}}, {"cell": 2, "doubts": ["Some of these results are doubtful; see the notes after them."], "solution_energy_eV": {"r²SCAN": 1.2, "PBEsol": 1.05, "RPBE": 1.27}, "barrier_eV": {"r²SCAN": 1.17, "PBEsol": 1.33, "RPBE": 1.2}, "top_over_the_element_eV": {"r²SCAN": 2.37, "PBEsol": 2.38, "RPBE": 2.48}, "end_over_start_eV": {"r²SCAN": 1.12, "PBEsol": 1.27, "RPBE": 1.15}, "log10_of_the_hop's_rate_per_s": {"100 °C": {"r²SCAN": -2.9, "PBEsol": -5.1, "RPBE": -3.4, "spread": 2.2}, "400 °C": {"r²SCAN": 4.4, "PBEsol": 3.2, "RPBE": 4.1, "spread": 1.2}}, "host_settled_in_another_run_by_eV": {"r²SCAN": 0.22}, "in_r²SCAN": {"start's_distance_from_the_void_Å": 2.4, "at_the_start": {"neighbours": {"N": {"count": 4, "shortest_Å": 2.13, "mean_Å": 2.15}, "Ti": {"count": 9, "shortest_Å": 2.44, "mean_Å": 2.87}}, "charge_e": 0.06, "volume_Å³": 15.9, "moment_μB": 0.0, "atoms_near": "N -1.33 -0.87 -1.42; N -1.20 1.68 -0.52; N 0.48 -1.95 0.80; N 2.10 0.63 -0.01; Ti -0.61 -0.53 2.30; Ti -2.61 0.07 -0.17; Ti -0.74 1.00 -2.36; Ti 2.28 -0.57 -1.57; Ti -1.50 -2.42 0.24; Ti 1.74 1.45 1.84; Ti 2.39 -1.12 1.31; N -2.35 0.53 1.77; Ti -1.42 2.27 1.41; N 1.32 -0.24 2.91; N 1.11 0.77 -2.91; N 1.28 -2.02 -2.41; Ti 1.21 -3.18 -0.81; Si 2.84 2.14 -0.41"}, "host_atoms_displaced_over_1_Å_at_the_start": {"Ti": 2}, "rise_in_the_cell's_pressure_on_insertion_GPa": 0.59, "estimated_change_at_a_relaxed_volume_eV": {"solution_energy": -0.01, "barrier": 0.0}, "at_the_top": {"neighbours": {"N": {"count": 4, "shortest_Å": 2.07, "mean_Å": 2.31}, "Si": {"count": 1, "shortest_Å": 2.68, "mean_Å": 2.68}, "Ti": {"count": 5, "shortest_Å": 2.37, "mean_Å": 2.72}}, "charge_e": 0.13, "volume_Å³": 17.3, "moment_μB": 0.0, "atoms_near": "N -0.31 1.99 -0.47; N -1.97 -0.62 -0.61; Ti -1.69 -0.05 1.66; N 1.76 -1.67 0.26; N 2.14 0.82 1.17; Ti -2.12 1.32 -0.91; Si 2.67 -0.23 -0.11; Ti 1.51 -0.96 2.12; Ti -1.01 -1.73 -1.95; N -0.03 0.16 2.93; N 2.38 0.60 -1.62; Ti 1.59 2.53 -0.14; N 0.84 -1.50 -2.55; Si 1.33 0.13 -2.95; N -2.70 1.60 1.08; N 0.12 1.40 -3.20"}, "moving_most_across_the_top": "the guest", "at_the_end": {"neighbours": {"N": {"count": 4, "shortest_Å": 2.06, "mean_Å": 2.22}, "Si": {"count": 1, "shortest_Å": 2.56, "mean_Å": 2.56}, "Ti": {"count": 5, "shortest_Å": 2.42, "mean_Å": 2.74}}, "charge_e": 0.26, "volume_Å³": 16.6, "moment_μB": 0.0}, "jump_Å": 2.51, "neighbours_left_behind": 8, "other_atoms_that_moved_over_1_Å": ["N 1.2"], "band": [[0.0, 0.0], [0.4, 0.61], [0.8, 0.74], [1.1, 0.55], [1.2, 0.56], [1.3, 0.51], [1.9, 0.95], [2.4, 1.13], [2.5, 1.06]], "other_bands'_tops_eV": ["1.30", "1.30", "1.90 (unfinished)", "2.53 (unfinished)", "2.85 (unfinished)"], "moved_with_spin": false, "rise_in_the_cell's_pressure_from_start_to_top_GPa": 0.04}, "notes_on_the_results": {"doubts": ["The end lies under 0.05 eV below the top, on the band or in the single points, so the guest may fall straight back."]}}, {"cell": 3, "solution_energy_eV": {"r²SCAN": 0.69, "PBEsol": 0.42, "RPBE": 0.88}, "barrier_eV": {"r²SCAN": 0.74, "PBEsol": 0.77, "RPBE": 0.76}, "top_over_the_element_eV": {"r²SCAN": 1.43, "PBEsol": 1.19, "RPBE": 1.64}, "end_over_start_eV": {"r²SCAN": -0.02, "PBEsol": 0.14, "RPBE": 0.05}, "log10_of_the_hop's_rate_per_s": {"100 °C": {"r²SCAN": 3.0, "PBEsol": 2.5, "RPBE": 2.7, "spread": 0.5}, "400 °C": {"r²SCAN": 7.6, "PBEsol": 7.4, "RPBE": 7.5, "spread": 0.2}}, "in_r²SCAN": {"start's_distance_from_the_void_Å": 1.0, "at_the_start": {"neighbours": {"N": {"count": 3, "shortest_Å": 2.0, "mean_Å": 2.04}, "Ti": {"count": 8, "shortest_Å": 2.58, "mean_Å": 2.83}}, "charge_e": 0.03, "volume_Å³": 16.9, "moment_μB": 0.0, "atoms_near": "N -0.31 1.40 -1.40; N 1.87 -0.70 -0.20; N -2.07 0.37 0.27; Ti -2.02 -1.59 -0.08; Ti 1.67 0.86 -1.77; N 0.74 0.95 2.33; Ti -1.46 1.04 2.07; Ti 0.47 2.74 0.20; Ti 0.86 -2.14 -1.63; Ti -1.00 -0.19 -2.68; Ti 2.64 0.76 1.07; N -1.31 -2.08 -1.90; Si 0.41 -0.45 3.23; N 0.55 -2.01 2.59; Ti -2.37 2.25 -0.63; N 2.46 2.22 -0.36; N 1.04 -0.58 -3.18; N -1.32 2.95 1.10"}, "host_atoms_displaced_over_1_Å_at_the_start": {}, "rise_in_the_cell's_pressure_on_insertion_GPa": 0.2, "estimated_change_at_a_relaxed_volume_eV": {"solution_energy": 0.0, "barrier": 0.0}, "at_the_top": {"neighbours": {"N": {"count": 3, "shortest_Å": 2.09, "mean_Å": 2.19}, "Si": {"count": 1, "shortest_Å": 2.65, "mean_Å": 2.65}, "Ti": {"count": 7, "shortest_Å": 2.58, "mean_Å": 2.88}}, "charge_e": -0.17, "volume_Å³": 18.4, "moment_μB": 0.0, "atoms_near": "N 1.82 -0.20 -1.00; N 0.14 -1.27 1.78; N 0.35 1.56 1.65; Ti -2.32 -0.89 -0.70; Si -0.03 0.20 2.64; Ti 2.24 1.36 0.42; N -2.49 1.03 -0.42; Ti 0.45 -1.55 -2.25; Ti -1.91 1.58 1.37; Ti 1.19 1.37 -2.37; N -0.75 1.99 -2.11; Ti 0.01 -2.91 0.80; Ti 0.09 3.25 -0.48; N -1.67 -1.43 -2.53; N -2.76 -1.80 0.96; N -1.70 0.08 2.99; N 0.29 -3.25 -1.10"}, "moving_most_across_the_top": "the guest", "at_the_end": {"neighbours": {"N": {"count": 2, "shortest_Å": 2.02, "mean_Å": 2.09}, "Ti": {"count": 8, "shortest_Å": 2.5, "mean_Å": 2.89}}, "charge_e": -0.34, "volume_Å³": 20.0, "moment_μB": 0.0}, "jump_Å": 2.36, "neighbours_left_behind": 7, "other_atoms_that_moved_over_1_Å": ["N 1.1"], "band": [[0.0, 0.0], [0.1, 0.11], [0.5, 0.68], [1.0, 0.76], [1.4, 0.56], [1.9, 0.39], [2.4, 0.02]], "other_bands'_tops_eV": ["0.76", "0.76", "2.51 (unfinished)"], "moved_with_spin": false, "rise_in_the_cell's_pressure_from_start_to_top_GPa": -0.3}}, {"cell": 3, "solution_energy_eV": {"r²SCAN": 0.5, "PBEsol": 0.35, "RPBE": 0.68}, "barrier_eV": {"r²SCAN": 1.0, "PBEsol": 1.06, "RPBE": 0.89}, "top_over_the_element_eV": {"r²SCAN": 1.5, "PBEsol": 1.42, "RPBE": 1.57}, "end_over_start_eV": {"r²SCAN": 0.52, "PBEsol": 0.4, "RPBE": 0.44}, "log10_of_the_hop's_rate_per_s": {"100 °C": {"r²SCAN": -0.6, "PBEsol": -1.5, "RPBE": 0.9, "spread": 2.4}, "400 °C": {"r²SCAN": 5.7, "PBEsol": 5.2, "RPBE": 6.5, "spread": 1.3}}, "in_r²SCAN": {"start's_distance_from_the_void_Å": 1.7, "at_the_start": {"neighbours": {"N": {"count": 3, "shortest_Å": 2.06, "mean_Å": 2.19}, "Si": {"count": 2, "shortest_Å": 2.3, "mean_Å": 2.54}, "Ti": {"count": 6, "shortest_Å": 2.48, "mean_Å": 2.87}}, "charge_e": -0.61, "volume_Å³": 19.8, "moment_μB": 0.0, "atoms_near": "N 0.49 0.58 1.92; N -0.13 -0.56 -2.08; Si 1.42 -1.37 -1.18; N -2.12 0.13 1.02; Ti 0.77 2.31 0.45; Ti -0.71 1.45 -2.02; Ti -2.10 -0.93 -1.21; Ti 2.33 -0.26 1.44; Si -1.18 0.63 2.44; N -2.55 1.11 -1.64; Ti -2.71 2.01 0.23; N -2.12 -2.64 -0.09; N 0.86 -3.06 -1.29; Ti -2.14 -2.04 1.76; Ti 2.46 1.70 -1.91"}, "host_atoms_displaced_over_1_Å_at_the_start": {"N": 1}, "rise_in_the_cell's_pressure_on_insertion_GPa": 0.46, "estimated_change_at_a_relaxed_volume_eV": {"solution_energy": -0.01, "barrier": -0.01}, "at_the_top": {"neighbours": {"N": {"count": 2, "shortest_Å": 2.06, "mean_Å": 2.22}, "Si": {"count": 2, "shortest_Å": 2.29, "mean_Å": 2.49}, "Ti": {"count": 7, "shortest_Å": 2.55, "mean_Å": 2.96}}, "charge_e": -0.91, "volume_Å³": 21.7, "moment_μB": 0.0, "atoms_near": "N 0.49 1.44 1.39; Si 1.27 -0.50 -1.83; N -2.13 0.93 0.52; Ti -2.01 -0.17 -1.56; Ti 2.38 0.56 0.98; Si -1.19 1.46 1.93; Ti -2.14 -1.24 1.31; N -2.20 -1.96 -0.50; N 0.20 0.30 -2.99; Ti 0.88 2.95 -0.07; Ti 1.89 -2.47 0.04; N 0.97 -2.26 -1.92; Ti -0.48 2.15 -2.39; N 2.68 -1.25 1.42; Ti -0.75 -3.03 -1.08; N -1.71 0.10 2.96"}, "moving_most_across_the_top": "the guest", "at_the_end": {"neighbours": {"N": {"count": 3, "shortest_Å": 2.05, "mean_Å": 2.13}, "Si": {"count": 1, "shortest_Å": 2.95, "mean_Å": 2.95}, "Ti": {"count": 6, "shortest_Å": 2.48, "mean_Å": 2.68}}, "charge_e": -0.29, "volume_Å³": 19.1, "moment_μB": 0.0, "cell's_moment_μB": 0.5}, "jump_Å": 3.0, "neighbours_left_behind": 7, "other_atoms_that_moved_over_1_Å": ["N 1.4"], "band": [[0.0, 0.0], [0.1, 0.04], [0.4, 0.75], [1.0, 1.06], [1.4, 0.85], [1.7, 0.83], [2.1, 0.66], [2.1, 0.68], [2.2, 0.69], [2.6, 0.89], [3.0, 0.52]], "other_bands'_tops_eV": ["1.06", "1.09", "1.12"], "moved_with_spin": false, "rise_in_the_cell's_pressure_from_start_to_top_GPa": 0.34}}], "run_times": ["a search for paths on the learned potential PET-MAD-S 1.6 (121 atoms): 4,794 s on 16 vCPUs (AMD EPYC).", "r²SCAN relaxations and elastic bands in our DFT code, for a guest in a void, 16 runs (121 atoms): 36 to 147 s each on one H200.", "searches for saddles and their ends with a learned potential, and not DFT, 8 runs (121 atoms): 87 to 135 s each on one shared H100.", "searches for lower electronic states, and single points in r²SCAN, PBEsol and RPBE, in our DFT code, 8 runs (120 to 121 atoms): 40 to 143 s each on one H200.", "a search for paths on the learned potential PET-MAD-S 1.6, 2 runs (121 atoms): 2,635 to 3,603 s each on 4 vCPUs (AMD EPYC).", "r²SCAN relaxation of an element's crystal in our DFT code (2 atoms): 12 s on 8 vCPUs (AMD EPYC).", "PBEsol relaxation of an element's crystal in our DFT code (2 atoms): 9 s on 8 vCPUs (AMD EPYC).", "RPBE relaxation of an element's crystal in our DFT code (2 atoms): 8 s on 8 vCPUs (AMD EPYC).", "searches for lower electronic states, and single points in r²SCAN, PBEsol and RPBE, in our DFT code (120 atoms): 41 s on one H100."]}